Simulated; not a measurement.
{"material": "amorphous Al₅₈La₃₃Si₉ oxide", "family": "silicate, aluminate and oxynitride glasses", "design": {"Al": 58, "Mg": 0, "Sr": 0, "La": 33, "Y": 0, "Sc": 0, "Ta": 0, "Ti": 0, "nitrogen": 0}, "nominal_atomic_percent": {"Al": 22.79, "La": 12.97, "Si": 3.54, "O": 60.71}, "method": "A learned potential (a NEP fitted to r²SCAN) cooled 16 melts of about 400 atoms from 3290 K at 7 K/ps in LAMMPS. Anions were kept from pairing in the melts, and any percentage of N in the name is of the anions. The densities and neighbours are the potential's, at 300 K, over the 16 that stayed amorphous. The mean coordination counts the anions around a cation, which lie within 2.4 Å of Al, 3.2 Å of La and 2.1 Å of Si. The neighbours are counted in the same way. The rest are means over small cells, which the potential quenched faster. r²SCAN in the DFT code relaxed the atoms without spin, in a cell whose volume the potential had set, and HSE06 was run on the result. A gap lies between a cell's highest filled and lowest empty levels at Γ, so tail and defect states count. The formation energy is from the elements' crystals and O₂ and N₂ molecules, with no correction. The quench is many orders of magnitude faster than any real melt's, and the glass has no hydrogen or pores, so a deposited film may be denser or lighter. This composition may crystallise or unmix when it is really melted.", "check_against_measurements": {"summary": "This method's density was compared with 56 measurements on bulk silicate, aluminate and oxynitride glasses, of which 23 were new after the potential's last refit. It was 4% low on average and 11% low at worst, in the only glass with Ta, and a change between two glasses was off by 3.7% (root mean square). Only one glass had Ti, and every one with nitrogen also had Mg, Sr, Sc, Y or La. The number density is the same quantity over the known mean mass, so it has the same errors. No deposited film was compared, and nor was any gap, formation energy or coordination number.", "properties": {"density": {"bar": "met", "least_change_taken_as_resolved": "8%"}, "number density": {"bar": "met", "least_change_taken_as_resolved": "8%"}}}, "density_g_per_cm3": {"mean": 4.197, "standard_error": 0.012}, "atoms_per_nm3": {"mean": 72.505, "standard_error": 0.187}, "mean_coordination": {"mean": 5.164, "standard_error": 0.015}, "formation_energy_ev_per_atom": {"mean": -3.326, "standard_error": 0.007}, "r2scan_gap_ev": {"mean": 4.234, "standard_error": 0.063}, "hse06_gap_ev": {"mean": 5.324, "standard_error": 0.062}, "each_glass_density_g_per_cm3": [4.219, 4.16, 4.232, 4.203, 4.279, 4.129, 4.23, 4.258, 4.208, 4.182, 4.206, 4.216, 4.18, 4.187, 4.091, 4.178], "neighbours": {"Al": {"O": {"number": 4.176, "distance_angstrom": 1.791}}, "La": {"O": {"number": 7.218, "distance_angstrom": 2.585}}, "Si": {"O": {"number": 4.0, "distance_angstrom": 1.634}}}, "small_cells": {"asked": 6, "relaxed": 6, "with_hse06": 6, "whose_relaxation_ended_early": 0, "with_crystalline_order": 0}, "run_times": ["a learned potential's quench at 7 K/ps in LAMMPS, 4 melts to a run, 4 runs (397 to 402 atoms): 3,218 to 4,035 s each on 4 vCPUs (AMD EPYC).", "a learned potential's quench of 6 small cells in LAMMPS (79 atoms): 164 s on 4 vCPUs (AMD EPYC).", "r²SCAN relaxation, 6 runs (79 to 81 atoms): 38 to 178 s each on 16 vCPUs (Intel Xeon).", "r²SCAN single point, 6 runs (79 to 81 atoms): 9 to 16 s each on 16 vCPUs (Intel Xeon).", "HSE06 single point, 6 runs (79 to 81 atoms): 18 to 21 s each on 16 vCPUs (Intel Xeon)."]}